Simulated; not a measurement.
{"formula": "GeO", "space_group": "I4/m", "property": "band gap", "method": {"name": "HSE06, without phonons or spin–orbit coupling, but for the values that name the coupling", "program": "dft", "known_error": "In our tests on 31 oxides and halides of Zn, Cd, Ga, In, Ge, Sn or Sb, HSE06's gap was nearly always narrower than the measured one, by 0.55 eV on average."}, "notes": ["HSE06's band edges were sought on its k-mesh, at points where the ground state's bands lie at or near their edges, and where its own levels pointed to a narrower gap. So a place that symmetry doesn't fix is usually taken from those bands, and is only rough.", "Coordinates of k are in the reciprocal axes of the conventional cell."], "caution": "The crystal's structure or ground state is in some doubt; see the notes after the results.", "structure": {"cell": {"a": 9.623, "c": 2.933}, "sites": [["Ge", "8h", 0.0499, 0.2706, 0], ["O", "8h", 0.123, 0.6274, 0]], "relaxed_in": "r²SCAN+rVV10", "starting_structure": "a calculated one from the Alexandria database"}, "values": {"band_gap_eV": 2.23, "gap_type": "indirect", "valence_top_at": "near k = (0, 0, 0.41)", "conduction_bottom_at": "zone-boundary point k = (0.5, 0, 0.5)", "least_direct_gap_eV": 2.52, "least_direct_gap_at": "near k = (0.2, 0, 0.47)", "band_gap_with_spin_orbit_eV": 2.23}, "ground_state": {"method": "r²SCAN+rVV10", "program": "dft", "energy_above_hull_meV_per_atom": 242, "band_gap_eV": 1.78, "magnetic_order": "none"}, "notes_on_the_results": {"notes": ["Spin–orbit coupling doesn't change the gap in r²SCAN on this structure, and so is taken not to change HSE06's.", "The remaining notes are on the crystal's structure and ground state.", "Another structure of this formula, one built by analogy with a form of PbO, in space group Pca2_1, whose strongest bonds, judged by their lengths, form layers, lies 72 meV per atom below the crystal."]}, "run_times": {"this_property": ["HSE06 single point with band energies (8 atoms, 81 k-points, bands at 6 k-points): 12 s on 16 vCPUs (AMD EPYC).", "r²SCAN single point, 2 runs (8 atoms): 4 s (81 k-points) and 7 s (324 k-points) on 4 vCPUs (AMD EPYC).", "r²SCAN single point with band energies, 3 runs (8 atoms, 81 k-points): from 6 s (bands at 52 k-points) to 9 s (bands at 83 k-points) on 4 vCPUs (AMD EPYC), summing to 21 s.", "r²SCAN+SOC single point with band energies (8 atoms, 81 k-points, with a search for the band edges over many further k-points): 6 s on 16 vCPUs (AMD EPYC).", "Together these used 6.9 vCPU-minutes.", "Of these, the runs added for a study of the band edges with spin–orbit coupling (methods run: r²SCAN, r²SCAN+SOC) used 3.7 vCPU-minutes.", "A calculation may also rest on runs that weren't added for it."]}}